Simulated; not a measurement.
{"formula": "TlCoF5", "space_group": "C2/c", "property": "magnetic ground state among collinear orders", "method": {"name": "r²SCAN+U (U = 2.3 eV on Co)", "program": "dft", "known_error": "On oxides and halides with a U in our tests, it told rightly whether a magnet has a net moment or is an antiferromagnet in 158 of 184, missed measured ordered moments by 0.3 μB on average, and gave an order to 10 of 11 that really have none. Its competing phases and elements may have used any of our builds. Put on one zero, their energies agreed within 0.13 meV per atom in nine of ten, but about one magnetic run in fifty ended in another state."}, "notes": ["The moments are spins alone, and a site's is that within a sphere whose radius is about 0.4 of its atom's shortest bond.", "The values with spin–orbit coupling rest on a further run, with no atom moved and the spins started along c. All the others leave it out.", "In our tests on five chlorides and bromides, the gap in r²SCAN with a U was up to 1.5 eV too narrow. We have tested no fluoride, whose gap may be several eV too narrow."], "caution": "Some of these results are doubtful; see the notes after them.", "structure": {"cell": {"a": 8.924, "b": 6.604, "c": 7.523, "beta": 114.23}, "sites": [["Tl", "4e", 0, 0.4485, 0.25], ["Co", "4a", 0, 0, 0], ["F", "4e", 0, 0.1048, 0.25], ["F", "8f", 0.018, 0.3069, 0.9675], ["F", "8f", 0.2437, 0.0401, 0.6311]], "relaxed_in": "r²SCAN+U (U = 2.3 eV on Co)", "starting_structure": "a calculated one from the Alexandria database"}, "values": {"magnetic_order": "antiferromagnetic", "kind_of_order_is_decided_in_this_method": true, "net_moment_μB_per_formula_unit": 0.0, "site_moments_μB": {"Co": [2.62, -2.62]}, "with_spin_orbit": {"sizes_of_spin_moments_μB": {"Co": 2.62}}, "without_it_on_the_same_k_points": {"sizes_of_spin_moments_μB": {"Co": 2.62}}, "list_of_orders": [{"order": "the ground state's order (spins opposed in all of the Co–Co pairs at 3.76 Å, all at 5.55 Å and none at 5.58 Å)", "energy_meV_per_magnetic_atom": -11.6}, {"order": "spins opposed in all of the Co–Co pairs at 3.76 Å, half at 5.55 Å and half at 5.58 Å", "energy_meV_per_magnetic_atom": -10.9}, {"order": "spins opposed in all of the Co–Co pairs at 3.76 Å, none at 5.55 Å and all at 5.58 Å", "energy_meV_per_magnetic_atom": -10.6}, {"order": "spins opposed in half of the Co–Co pairs at 3.76 Å, all at 5.55 Å and half at 5.58 Å", "energy_meV_per_magnetic_atom": -6.4}, {"order": "parallel spins", "energy_meV_per_magnetic_atom": 0}]}, "ground_state": {"method": "r²SCAN+U", "program": "dft", "energy_above_hull_meV_per_atom": 25}, "notes_on_the_results": {"notes": ["By their coarse meshes of k-points, the list's energies can be several meV off.", "Spins are opposed in all of the Co–Co pairs at 3.76 Å. The spins form alternating (1 0 −1) layers, 3.4 Å apart.", "This is the lowest state found from nine collinear starts. The list's distances and energies, per Co, are from rougher runs with fewer k-points, on the structure relaxed from parallel spins. With the full k-points, and relaxed only where that promised a gain, this state lies 11.6 meV per Co below parallel spins. Relaxing this order promised next to no gain, so its structure is the one to which the parallel start relaxed. The list leaves out further states, from −5.4 up.", "The electrons with a U may settle in several states, and this is the lowest that a search found in this cell."]}}